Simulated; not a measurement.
{"formula": "SrSc2S4", "space_group": "Pnma", "property": "self-trapping of a carrier as a small polaron", "of": {"carrier": "electron"}, "method": {"name": "r²SCAN supercell at one k-point, searched from several distortions in PBEsol, with the carrier's self-interaction avoided by taking its energy from an orbital of the distorted, neutral cell and its forces from a run with a twentieth of it", "program": "VASP 6.6.1, with our DFT code for the permittivities", "known_error": "In 34 cases in oxides and halides, of which only three were free holes, it agreed with measurement on whether a carrier traps itself."}, "notes": ["A starting distortion around a single atom was calculated for Sc, and for no other element.", "Only a few of the crystal's bonds and sites were distorted, so a trap elsewhere isn't ruled out.", "The remaining notes are on the crystal's structure and ground state.", "The gap in r²SCAN is typically 20 to 30% too narrow, by our tests."], "values": {"trapping_energy_eV": 0.0}, "structure": {"cell": {"a": 11.692, "b": 3.793, "c": 13.707}, "sites": [["Sr", "4c", 0.2392, 0.25, 0.1661], ["Sc", "4c", 0.0598, 0.25, 0.3903], ["Sc", "4c", 0.0811, 0.25, 0.9014], ["S", "4c", 0.0863, 0.25, 0.5747], ["S", "4c", 0.2964, 0.25, 0.8398], ["S", "4c", 0.3777, 0.25, 0.5269], ["S", "4c", 0.4721, 0.25, 0.2844]], "relaxed_in": "r²SCAN", "starting_structure": "a measured one from the Crystallography Open Database"}, "ground_state": {"method": "r²SCAN", "program": "our DFT code", "energy_above_hull_meV_per_atom": 0, "magnetic_order": "none"}, "notes_on_the_results": {"notes": ["The supercell has 84 atoms, and its images lie 11.4 Å apart. In that cell, at one mean-value k-point, away from Γ, VASP relaxed three starting distortions with PBEsol, in which none bound the electron, and then the likeliest of them with r²SCAN. In r²SCAN, at that k-point, the undistorted cell's lowest empty orbital is 85% on Sc, 8% on Sr and 7% on S, counting only what lies within spheres about the atoms, which would miss much of it if it is s-like.", "No self-trapped electron was found. From the likeliest starting structure it spread too far to count as localised in both functionals, even when the forces that it exerts on the atoms were artificially increased. So the trapping energy is given as 0. A large polaron, wider than the cell, isn't ruled out."]}, "run_times": {"this_property": ["Our DFT code, r²SCAN single point (28 atoms, 20 k-points): 49 s on 4 vCPUs (Intel Xeon Platinum 8259CL).", "Our DFT code, r²SCAN DFPT Γ-point phonons, permittivity and Born charges with their ground state (28 atoms, 24 k-points, further k-points of its own for the field's response): 2.6 min on 16 vCPUs (AMD EPYC).", "pydefect, finite-size charge corrections: 4 s on 4 vCPUs (AMD EPYC)."]}}